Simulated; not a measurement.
{"formula": "Zr3O3N2", "space_group": "Cmc2_1", "property": "spontaneous polarisation and its reversal", "method": {"name": "r²SCAN, by the Berry phase along a path from a relaxed non-polar structure, at 0 K", "program": "The DFT code, with our own scripts for that structure, the path, the branch and the barrier", "known_error": "In our tests on 22 ferroelectric phases, the polarisation at 0 K was typically 28% from the one measured at finite temperature and usually too high, by half or more in all five with barriers under 5 meV per atom. At worst it was 6.6 times the measured one in SrBi₂Ta₂O₉ and 3.5 times in Sn₂P₂S₆, or 1.9 and 2.3 times other published values, which we took up only after seeing those misses. No measurement tests the barrier or the field."}, "notes": ["The polarisation is the change from the reference, a non-polar structure halfway to the reversed crystal, on the one branch that the Berry phase follows over 7 points of a path from there to the crystal, which are interpolated and not relaxed. It is the charge that this route carries, and one that moves other atoms, or turns whole molecules, can give another size or the opposite sign.", "The reference was relaxed with its symmetry held, and is given with its own axes, origin and order of sites.", "The reference is the top of the path. Another route could be easier.", "The ideal field comes from the path's steepest slope of the energy against the polarisation, with the whole crystal turning over at once. Real crystals switch at far lower fields, by moving the walls between domains, if they don't break down first.", "Of three far references that were found, DFT was given only the two that a learned potential, PET-OMat, chose after relaxing each itself. No value here is the potential's.", "References were sought only in the crystal's primitive cell. An antipolar order that needs a larger cell wasn't tried, and could lie far lower, even below the crystal.", "Beside a near reference, a far one is taken for the top of the polar well only where a firm path with a low barrier leads to it.", "The remaining notes are on the crystal's structure and ground state.", "The gap in r²SCAN is typically 20 to 30% too narrow, by our tests."], "caution": "Some of these results are doubtful; see the notes after them.", "structure": {"cell": {"a": 3.966, "b": 10.741, "c": 10.794}, "sites": [["Zr", "4a", 0, 0.1352, 0], ["Zr", "4a", 0, 0.1372, 0.3839], ["Zr", "4a", 0, 0.1841, 0.69], ["O", "4a", 0, 0.0433, 0.822], ["O", "4a", 0, 0.245, 0.1793], ["O", "4a", 0, 0.308, 0.5203], ["N", "4a", 0, 0.048, 0.5524], ["N", "4a", 0, 0.2924, 0.8636]], "relaxed_in": "r²SCAN", "starting_structure": "a calculated one from the Materials Project"}, "values": {"spontaneous_polarisation_μC_per_cm2": 43.3, "switching_barrier_upper_bound_meV_per_atom": 121, "polar_well_depth_upper_bound_meV_per_atom": 121, "ideal_switching_field_upper_bound_MV_per_cm": 48.2, "its_components_along_the_axes_μC_per_cm2": {"c": 43.3}, "quanta_between_branches_μC_per_cm2": {"c": 75.2}, "shifts_along_the_polarisation_Å": {"Zr1": 0.0, "Zr2": 0.47, "Zr3": 0.09, "O1": -0.2, "O2": 0.03, "O3": 0.17, "N1": -0.41, "N2": 0.25}, "reference_band_gap_eV": 2.75, "reference_energy_above_the_crystal_meV_per_atom": 121, "reference_structure": {"space_group": "Cmcm", "cell": {"a": 3.99, "b": 10.762, "c": 10.763}, "sites": [["Zr", "4c", 0, 0.1346, 0.25], ["Zr", "8f", 0, 0.1602, 0.5908], ["O", "4c", 0, 0.9478, 0.25], ["O", "8f", 0, 0.2697, 0.0863], ["N", "4a", 0, 0, 0], ["N", "4c", 0, 0.6935, 0.25]]}}, "ground_state": {"method": "r²SCAN", "program": "dft", "energy_above_hull_meV_per_atom": 67, "magnetic_order": "none"}, "notes_on_the_results": {"notes": ["The shifts of the crystal's sites run from the reference to the crystal, and are measured from the mean of the O atoms. The largest shift in any direction is 0.66 Å, of N.", "The path has a gap at every point that was calculated.", "The search went on to far references, which take a large shear, or a shift of over 1.2 Å for some atom or 0.56 Å as a root mean square. Their paths' values are printed only for comparison, since a real crystal may well not switch by so long a route.", "A far one, in space group P2_1/c, lies 101 meV per atom above the crystal. Its unrelaxed path's barrier is 669 meV per atom, and it carries 80.9 μC/cm².", "A far one, in space group P-1, lies 344 meV per atom above the crystal. It gives no polarisation, since it has no gap, or one under 0.15 eV, in r²SCAN (whose gaps are usually too narrow).", "The remaining notes are on the crystal's structure and ground state.", "Another structure of this formula, one from the Materials Project in space group Cm, lies 64 meV per atom below the crystal."]}, "run_times": {"this_property": ["r²SCAN relaxation (16 atoms, 48 k-points, 7 steps): 19 s on 4 vCPUs (Intel Xeon).", "r²SCAN relaxation, 4 runs (16 atoms): from 6 s (48 k-points, 2 steps) to 44 s (180 k-points, 7 steps) on 16 vCPUs (Intel Xeon), summing to 76 s.", "r²SCAN single point (16 atoms, 180 k-points): 18 s on 4 vCPUs (Intel Xeon).", "r²SCAN single point, 2 runs (16 atoms): 9 s (176 k-points) and 21 s (416 k-points) on 16 vCPUs (Intel Xeon).", "r²SCAN single point with band energies, 2 runs (16 atoms, 48 k-points): 6 s (bands at 76 k-points) and 7 s (bands at 119 k-points) on 16 vCPUs (Intel Xeon).", "r²SCAN single point with band energies, 2 runs (16 atoms, 48 k-points): 12 s (bands at 15 k-points) and 13 s (bands at 9 k-points) on 4 vCPUs (Intel Xeon).", "r²SCAN single point with Berry-phase polarisation, 8 runs (16 atoms): from 16 s (147 k-points) to 36 s (192 k-points) on 4 vCPUs (Intel Xeon), summing to 3.2 min.", "r²SCAN single point with Berry-phase polarisation, 10 runs (16 atoms, 192 k-points): 7 to 23 s each on 16 vCPUs, summing to 2.5 min.", "The learned potential PET-OMat, screening of polarisation-switching paths (16 atoms, 3 paths): 14 s on 4 vCPUs (AMD EPYC).", "Together these used 90 vCPU-minutes."]}}